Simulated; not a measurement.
{"formula": "WMoSe2S2", "space_group": "P-3m1", "property": "large polarons", "method": {"name": "r²SCAN+rVV10, by Fröhlich's model and Feynman's solution of it, from the band masses, the Born charges and the vibrations at Γ, with the response to a field in r²SCAN", "program": "dft", "known_error": "In our tests on six simple semiconductors and halides, the electrons' coupling lay within 20% of the value that follows from measurements in five (listed by Devreese, arXiv:cond-mat/0004497) and was half of it in CuCl (whose measured phonon we took from memory), and holes, edges of d or f bands and compounds of Pb, Bi or Po weren't tested."}, "notes": ["Spin–orbit coupling is left out. Where an edge is made of the levels of W or Se, other than s levels, it can change that carrier's mass severalfold, and the other values change with the mass.", "Masses are in electron masses, at the polar phonons' energy from each band edge, and α is the Fröhlich coupling. The model leaves out short-range forces, which can trap a carrier whatever its α."], "caution": "Some of these results are doubtful; see the notes after them.", "values": {"electron_frohlich_coupling": null, "electron_polaron_binding_meV": null, "electron_polaron_mass_m_e": null, "hole_frohlich_coupling": 0.021, "hole_polaron_binding_meV": 0.8, "hole_polaron_mass_m_e": 0.87, "mean_longitudinal_polar_phonon_meV": 38}, "structure": {"cell": {"a": 3.232, "c": 25.626}, "sites": [["W", "2d", "1/3", "2/3", 0.1209], ["Mo", "2d", "1/3", "2/3", 0.6291], ["Se", "2d", "1/3", "2/3", 0.3052], ["Se", "2d", "1/3", "2/3", 0.4366], ["S", "2d", "1/3", "2/3", 0.8189], ["S", "2d", "1/3", "2/3", 0.9393]], "relaxed_in": "r²SCAN+rVV10", "starting_structure": "a calculated one from the Alexandria database"}, "ground_state": {"method": "r²SCAN+rVV10", "program": "dft", "energy_above_hull_meV_per_atom": 13, "magnetic_order": "none"}, "notes_on_the_results": {"notes": ["ε∞ is 11.82 and ε₀ is 12.0, and 1/ε∞ − 1/ε₀, as a mean over directions, is 0.00119. The longitudinal polar modes that screen most lie between 36 and 45 meV.", "Electrons, at K: by our interpolation, one of their bands is flat, or curves the other way, in some direction, so no mass is given, and the model isn't applied.", "Holes, at Γ: the conductivity mass is 0.86, and α uses ⟨√m⟩² = 0.87. Summed over the polar modes, α is 0.02, and with a mean phonon of 38 meV the length √(ħ/2mω) is 10.7 Å. The polaron is bound by 0.80 meV, and its mass is 0.87. With the band's anisotropy, the coupling adds to the polaron's mass, to first order, as α = 0.02 would in a round band. By direction and band, the masses run from about 0.63 to 2.5 or more, so one mass stands for them only roughly.", "Each band within 0.12 eV of an edge is calculated out to 0.4 Å⁻¹ from it, and interpolated smoothly between the calculated directions. The conductivity mass is from the carriers' mean squared speed in those bands, by Boltzmann's weights. Their kT is set to two fifths of the phonons' energy, so that a parabolic band's current would be carried at that energy.", "For the coupling and the range of masses, a band is taken as a parabola in each direction, which understates α and the polaron's mass where it flattens further out. Where it doesn't reach the phonons' energy, the parabola is fitted where it comes nearest to that, and is rough. In the coupling, a split-off band counts by its Boltzmann factor at 300 K, or is left out if it's over 0.04 eV away and flat in some direction. A polaron's mass is the conductivity mass times the factor that Feynman's whole solution gives for the ellipsoid that best fits its band.", "The lowest vibration at Γ, at 17 cm⁻¹, is too near zero to tell whether the crystal would distort.", "With so narrow a calculated gap, ε∞ and a light band's mass can be far off, and the polarons' values with them.", "The remaining notes are on the crystal's structure and ground state.", "The crystal's relaxation began in space group P3m1 with 12 atoms in the primitive cell, and ended within 0.03 Å of the higher symmetry of space group P-3m1.", "At its size, the gap in r²SCAN+rVV10 is typically 20 to 40% too narrow, by our tests, and can be under half the real one."]}, "run_times": {"this_property": ["r²SCAN+rVV10 finite-difference Γ-point phonons with their ground state (12 atoms, 144 k-points): 1.8 min on 16 vCPUs (Intel Xeon).", "r²SCAN DFPT permittivity and Born charges with their ground state (12 atoms, 144 k-points, further k-points of its own for the field's response): 37 s on 16 vCPUs (AMD EPYC).", "r²SCAN+rVV10 single point with band energies, 2 runs (12 atoms, 144 k-points): 6 s (bands at 56 k-points) and 12 s (bands at 70 k-points) on 16 vCPUs.", "r²SCAN+rVV10 single point with band energies (12 atoms, 144 k-points, bands at 11 k-points): 15 s on 4 vCPUs (Intel Xeon).", "r²SCAN+rVV10 single point with band energies (12 atoms, 144 k-points, bands at 169 k-points): 43 s on 4 vCPUs (Intel Xeon).", "Together these used 47 vCPU-minutes."]}}